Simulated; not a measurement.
{"formula": "Sr2RhGe2", "space_group": "C2/m", "property": "optical response and colour of a metal", "method": {"name": "r²SCAN", "program": "dft", "known_error": "In our tests on 21 metals, its reflectance near 633 nm missed the measured one by 4 percentage points in the median, but by 19 to 28 in copper, TiN and AuAl₂, and in an earlier test by 38 in VN."}, "notes": ["The spectrum is that of independent particles, without local fields or spin–orbit coupling. The free electrons' damping isn't calculated, but taken as 0.1 eV. The transitions between bands are smeared by 0.1 eV, and their lifetimes, which would smooth peaks and dips, are left out.", "A reflectance is a flat surface's at normal incidence, and the colour is that of its mirror reflection in daylight. They and ε are means over polarisations. The film is free-standing and has that mean ε, and the sunlight is AM1.5G. The sphere is far smaller than the wavelength, and a value for a range is a mean over photon energy.", "The lowest plasmon is taken as the first energy at which ε₁ rises through zero with an ε₂ under 2, or under 5 if that zero is sharp. The strongest peak of energy loss can lie far higher. Over 8 eV ε₁ often grazes zero, so the plasmon can be many eV wide, and another zero could have counted. Its energy hasn't been tested against measurement."], "caution": "The crystal's structure or ground state is in some doubt; see the notes after the results.", "structure": {"cell": {"a": 11.887, "b": 4.443, "c": 10.858, "beta": 120.01}, "sites": [["Sr", "4i", 0.0043, 0, 0.1695], ["Sr", "4i", 0.1814, 0, 0.6043], ["Rh", "4i", 0.2796, 0, 0.1223], ["Ge", "4i", 0.3278, 0, 0.9292], ["Ge", "4i", 0.5012, 0, 0.6255]], "relaxed_in": "r²SCAN", "starting_structure": "a guess, made by putting other elements into a known structure and scaling its cell"}, "values": {"unscreened_plasma_energy_of_free_electrons_eV": 2.59, "least_unscreened_plasma_energy_over_polarisations_eV": 1.67, "polarisation_of_plasmon_and_onset": "in the direction in which the crystal conducts best", "lowest_plasmon_eV": 12.8, "interband_onset_eV": null, "reflectance_percent": {"450 nm": 39, "550 nm": 44, "633 nm": 46, "650 nm": 46}, "permittivity_at_633_nm": {"ε1": 2.5, "ε2": 14}, "interband_ε2": {"0.5 eV": 20, "0.75 eV": 17, "1 eV": 20, "1.25 eV": 18, "1.5 eV": 16, "2 eV": 14, "3 eV": 8.7, "5 eV": 5.2}, "colour_CIELAB": {"L*": 72, "a*": -1, "b*": 5, "C*": 5}, "sunlight_absorbed_by_an_opaque_piece_percent": 54, "daylight_through_a_10_nm_film_percent": 34, "width_of_hyperbolic_range_eV": 0.0, "absorption_of_a_small_sphere_in_water_um2_per_um3": {"400 to 700 nm": 20, "700 to 1350 nm": 6.8}, "mean_interband_ε2_from_800_to_2500_nm": 18}, "ground_state": {"method": "r²SCAN", "program": "dft", "energy_above_hull_meV_per_atom": 71, "magnetic_order": "none"}, "notes_on_the_results": {"notes": ["The free electrons' plasma energy is 2.59 eV (3.5 along b, 2.2 at 57° from a and 1.7 at 27° from c). The plasmon is given for light polarised in the direction in which the crystal conducts best. That polarisation's ε₁ first rises through zero at 1.19 eV, but with an ε₂ of 14 that is too damped to count as a plasmon. The lowest zero that is sharp, or has little loss, is the plasmon at 12.80 eV.", "For light polarised in the direction in which the crystal conducts best, the ε₂ of the transitions between bands is already over 1 at 0.3 eV, the lowest energy that is looked at, so no onset is given. A clear window, in which it stays under 1 just above the plasmon, is looked for only where the plasmon lies under 5 eV.", "At 633 nm, by axis, ε is −0.40 + 13i along b, 1.0 + 15i at 57° from a and 6.7 + 15i at 27° from c. Depending on the polarisation, the reflectance runs from 42 to 48%, a contrast of 6 points.", "The absorption of a small sphere of it in water has no strong, clear peak between 0.5 and 5 eV, but rises to 75 μm² per μm³ by 5 eV. The sphere's plasmon needs ε₁ near −3.5 and a small ε₂.", "From 5.03 eV to 8 eV, the highest that is looked at, ε₁ is negative for one polarisation and positive for another, and that is the widest of several such stretches. But to count as hyperbolic it has to be larger in size than ε₂ in both, and no such range is 0.05 eV wide. Within that stretch it comes nearest at 6.48 eV, where ε is −0.72 + 3.9i at 26° from a and 0.80 + 4.3i along b.", "The remaining notes are on the crystal's structure and ground state.", "The crystal's relaxation moved far from the starting structure."]}, "run_times": {"this_property": ["r²SCAN single point with independent-particle optics (10 atoms, 240 k-points, 120-point k-mesh for the optics, 165 bands, k·p interpolation between the k-points): 45 s on 16 vCPUs (AMD EPYC)."]}}